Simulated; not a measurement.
{"formula": "ScMgAu2Ga2", "space_group": "P-3m1", "property": "Bader charges", "method": {"name": "r²SCAN, with Bader's analysis of the density", "program": "our DFT code", "known_error": "In our tests on over 100 crystals, our DFT code's and VASP's mean charges of an element differed by 0.01 e in the median, and by about 0.3 e at most, in perchlorates, where our DFT code's match a calculation with all the electrons."}, "notes": ["A Bader charge is not an oxidation state: in a salt it's usually smaller, and in an alloy it also counts how the atoms share the space.", "Our own script averages the atoms' charges, and gives any maximum of the density on a bond between two like atoms of a non-metal or metalloid to those atoms.", "Electrons between the atoms, as in an electride, count as an atom's unless the density has a maximum there.", "The values leave out spin–orbit coupling."], "structure": {"cell": {"a": 4.435, "c": 6.315}, "sites": [["Sc", "1a", 0, 0, 0], ["Mg", "1b", 0, 0, 0.5], ["Au", "2d", "1/3", "2/3", 0.2433], ["Ga", "2d", "1/3", "2/3", 0.7594]], "relaxed_in": "r²SCAN", "starting_structure": "a calculated one from the Alexandria database"}, "values": {"mean_charges_e": {"Sc": 1.59, "Mg": 1.62, "Au": -1.61, "Ga": 0.01}, "mean_basin_volumes_Å3": {"Sc": 11.1, "Mg": 6.3, "Au": 27.8, "Ga": 17.3}}, "ground_state": {"method": "r²SCAN", "program": "our DFT code", "energy_above_hull_meV_per_atom": 2, "magnetic_order": "none"}, "run_times": {"this_property": ["Our DFT code, r²SCAN single point with Bader charges (6 atoms, 972 k-points): 35 s on 4 vCPUs (Intel Xeon)."]}}